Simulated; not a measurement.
{"step": "BOC(CF3)(CHC(CF3)(O))* → hfac* + B*", "abbreviations": {"hfac": "hexafluoroacetylacetonate, C5HO2F6"}, "face": "Ir(111)", "about": "Part of a network of reactions for the thermal atomic layer deposition of Ir on itself. The slab was cut from the crystal at rev-vdW-DF2's lattice (a = 3.859 Å), and is 11.1 Å thick, with its lowest 67% of atoms held. In rev-vdW-DF2's tests of this slab with Cl, CO and an adatom, a finer k-mesh than the energies' moved an energy of adsorption by up to 0.02 eV (1.0%), a wider cell (where the site was the same) by 0.05 eV (2.3%), and more held layers by 0.06 eV (2.9%), where the percentages are of those energies' mean size.", "method": "Plane-wave PAW DFT in our DFT code. rev-vdW-DF2 made the structures and vibrations, from starts that learned potentials proposed, and r²SCAN+rVV10, optB88-vdW and RPBE are single points on those structures. optB88-vdW is close kin to rev-vdW-DF2, so their agreement shows little, and RPBE has no dispersion, so it binds large fragments too weakly. A star marks what is adsorbed. Each fragment is alone in its cell on a clean face, where a film that grows is crowded and rough. Energies are electronic, with no zero-point energy unless they say so. The slab is Ir150, with its lowest 100 atoms held, in a cell of 1.61 nm² by 30 Å, with a dipole correction. Its k-mesh is 2×2 shifted for structures and 3×3 shifted for energies, which are extrapolated from a Gaussian smearing of 0.2 eV. Each energy had a search for lower electronic states. rev-vdW-DF2's also tested for a magnet, and the other methods have spin only where it found one. Wavenumbers are with the slab held still, so by the reduced mass the stretch of a bond to one of its atoms is too low, by up to about half where that atom is much the lighter. Reactants and products are each at their lowest found, and apart, from runs that aren't among those timed here. Atoms count as bonded within 1.22 times the sum of their covalent radii plus 0.1 Å, and hollows of different stacking aren't told apart.", "search": "The learned potential PET-MAD began 18 scans and 40 guesses with the bonds half made, and refined the lowest, which it also tried at 24 other places. Another learned potential climbed from 32 copies of the lowest tops. DFT tried 4 of the lowest paths, and a lower one may exist. Moves between sites and conformers are taken to be faster than the step. One calculator jumped between all these structures, which is the likely cause of any warning on its trajectory's energy.", "known_errors": ["Against 15 barriers of small molecules on Ru, Rh, Ir and NiAl, derived from measurements (three are those of functionals that match molecular beams, one of them RPBE), the mean absolute error was 0.41 eV (46% of the mean size) in rev-vdW-DF2, 0.50 (55%) in r²SCAN+rVV10, 0.35 (39%) in optB88-vdW and 0.16 (18%) in RPBE. On average rev-vdW-DF2 put the 7 from the gas 0.56 eV (77%) too low, the 5 splittings on the surface 0.29 eV (31%) too low and the 3 recombinations 0.28 eV (22%) too high. In rev-vdW-DF2, 29 differences between them of over 0.2 eV (0.87 on average) were 58% off, and 86% had the right sign. So rev-vdW-DF2 missed our pass mark (0.2 eV and 25%, with differences under 50% off and 85% right in sign). RPBE met it. Trends between faces are barely tested. No measured case had a halogen, a precursor or a large ligand, or was on Mo or a silicide.", "A random 162 steps were searched again on PET-MAD alone, about three times as hard and from another seed. In rev-vdW-DF2 its top was over 0.1 eV lower (about 14% of a typical barrier) in 24, and that much higher in 11. Only 10 of the lower ones were converged saddles that lead to the products, and those were at most 0.5 eV lower.", "As a test of the program alone, VASP made r²SCAN+rVV10 single points on the same structures for 1099 steps of smaller fragments without spin. Its barriers differed from our DFT code's by a mean 0.004 eV (0.6% of their mean size), and by at most 0.03."], "outcome": "The top is a saddle that was converged on DFT's forces, with a negative curvature along its mode. DFT relaxations from its two sides gave the structures before and after it. Those could stop at 0.05 eV/Å, so either may be a shelf and no true minimum.", "top_above_the_reactants_eV": {"rev-vdW-DF2": 1.66, "r²SCAN+rVV10": 1.71, "optB88-vdW": 1.63, "RPBE": 1.5, "range": "0.21 eV, 13% of their mean size (0.08 eV without RPBE)"}, "reaction_energy_eV": {"rev-vdW-DF2": 0.96, "r²SCAN+rVV10": 0.84, "optB88-vdW": 0.97, "RPBE": 0.96, "range": "0.13 eV, 14% of their mean size (0.13 eV without RPBE)", "signs": "agree"}, "rates": {"about": "By transition-state theory, at kT/h over the highest in free energy of the top and the two sides, with no tunnelling, diffusion or count of equivalent paths. Where two fragments meet, a constant is per site, and is to be multiplied by both coverages. The adsorbate's atoms vibrate harmonically on a rigid slab, with imaginary modes and those under 50 cm⁻¹ raised to that, which understates the entropy of what is loosely bound.", "°C": [200, 300, 400], "forward": {"rev-vdW-DF2_zero_point_change_to_the_top_eV": -0.02, "rev-vdW-DF2_prefactor_over_the_top_at_300_°C_per_s": "2.7e+13", "log10_rate_constant_per_s": {"rev-vdW-DF2": [-4.0, -0.9, 1.3], "r²SCAN+rVV10": [-4.6, -1.4, 0.8], "optB88-vdW": [-3.7, -0.7, 1.5], "RPBE": [-2.3, 0.5, 2.5], "range": [2.3, 1.9, 1.7], "range_without_RPBE": [0.9, 0.7, 0.7]}}, "backward": {"rev-vdW-DF2_zero_point_change_to_the_top_eV": -0.03, "rev-vdW-DF2_prefactor_over_the_top_at_300_°C_per_s": "1.3e+13", "log10_rate_constant_per_s": {"rev-vdW-DF2": [6.0, 7.2, 8.2], "r²SCAN+rVV10": [4.1, 5.7, 6.9], "optB88-vdW": [6.4, 7.6, 8.4], "RPBE": [7.7, 8.6, 9.3], "range": [3.6, 2.9, 2.4], "range_without_RPBE": [2.3, 1.9, 1.5]}}}, "in_rev-vdW-DF2": {"apart": {"BOC(CF3)(CHC(CF3)(O))*": "B to 3 Ir; C to 1 Ir (×3); O to 1 Ir", "B*": "B to 3 Ir", "hfac*": "O to 1 Ir; C to 1 Ir (×3); O to 2 Ir"}, "along_the_path": {"before": {"eV_against_the_top_on_the_structures_mesh": -0.5, "parting_B1–O2_Å": 1.42, "bonded": "B to 3 Ir; C to 1 Ir (×2); O to 1 Ir"}, "top": {"eV_against_the_top_on_the_structures_mesh": 0.0, "parting_B1–O2_Å": 2.03, "bonded": "B to 3 Ir; O to 1 Ir (×2); C to 1 Ir (×2)"}, "after": {"eV_against_the_top_on_the_structures_mesh": -0.03, "parting_B1–O2_Å": 2.35, "bonded": "B to 3 Ir; O to 1 Ir (×2); C to 1 Ir (×2)"}}, "at_the_top": {"bonds_to_the_slab_Å": {"B1–Ir(s)": [1.99, 2.01, 2.11], "O2–Ir(s)": [2.26], "C4–Ir(s)": [2.21], "C6–Ir(s)": [2.15], "O7–Ir(s)": [2.01]}, "own_bonds_Å": {"O2–C3": 1.29, "C3–C4": 1.43, "C4–C6": 1.53, "C6–O7": 1.39, "C6–C8": 1.55, "C8–F9": 1.35, "C8–F10": 1.35, "C8–F11": 1.36, "C3–C12": 1.54, "C12–F13": 1.35, "C12–F14": 1.35, "C12–F15": 1.34}, "bader_charge_e": -0.42, "bader_charges_e": {"B1": 0.52, "O2": -1.05, "C3": 0.75, "C4": -0.08, "C6": 0.47, "O7": -0.9, "C8": 1.75, "F9": -0.64, "F10": -0.64, "F11": -0.62, "C12": 1.78, "F13": -0.6, "F14": -0.63, "F15": -0.63}, "work_function_eV": {"clean": 5.75, "with_it": 5.91}, "d_band_centre_of_the_bonded_atoms_when_clean_eV": -2.13, "largest_move_of_a_slab_atom_Å": 0.13, "wavenumbers_cm-1": "14i 39 45 52 66 70 99 125 139 182 224 245 265 299 322 346 407 419 443 475 491 517 521 538 567 574 598 656 699 699 800 823 925 969 1001 1064 1075 1083 1113 1132 1174 1193 1344 1361 3022", "structure_Å": "B1 0.00 0.00 1.22; O2 -0.01 1.73 2.28; C3 -0.86 2.66 2.56; C4 -0.69 4.04 2.21; H5 -1.37 4.71 2.75; C6 0.70 4.68 2.04; O7 0.50 6.05 1.97; C8 1.68 4.42 3.21; F9 2.77 5.20 3.11; F10 2.09 3.14 3.29; F11 1.07 4.72 4.39; C12 -2.01 2.26 3.51; F13 -1.54 2.29 4.78; F14 -3.05 3.12 3.44; F15 -2.46 1.02 3.26; Ir(s) 1.49 -0.73 0.08; Ir(s) 0.08 1.74 0.02; Ir(s) -1.43 -0.74 0.05; Ir(s) -1.37 4.01 0.11; Ir(s) 1.42 4.07 0.10; Ir(s) 0.06 6.45 0.05"}}, "notes": ["Whatever has over nine atoms other than H is in a wider cell than the rest. Each energy is taken against its own cell's clean slab."], "run_times": ["a search for a fragment's poses with the learned potential PET-MAD (165 atoms): 1,999 s on 16 vCPUs (Intel Xeon).", "a search for a step's saddles with the learned potential PET-MAD (165 atoms): 2,772 s on 16 vCPUs (AMD EPYC).", "rev-vdW-DF2 search for a saddle and its ends in our DFT code, with the learned potential PET-MAD choosing the steps, 2 runs (165 atoms): 2,801 to 9,196 s each on 16 vCPUs (AMD EPYC, Intel Xeon).", "rev-vdW-DF2 relaxation of a slab in our DFT code (150 atoms): 177 s on 16 vCPUs (AMD EPYC).", "a run of our DFT code that needed more memory, 2 runs (150 to 165 atoms): 260 to 267 s each on 16 vCPUs (AMD EPYC).", "rev-vdW-DF2 single point on a slab in our DFT code, with a search for lower electronic states, 2 runs (150 to 165 atoms): 926 to 962 s each on 32 vCPUs (AMD EPYC).", "r²SCAN+rVV10 single point on a slab in our DFT code, with a search for lower electronic states, 2 runs (150 to 165 atoms): 475 to 2,452 s each on 16 vCPUs (AMD EPYC, Intel Xeon).", "optB88-vdW single point on a slab in our DFT code, with a search for lower electronic states, 2 runs (150 to 165 atoms): 189 to 344 s each on 16 vCPUs (AMD EPYC, Intel Xeon).", "RPBE single point on a slab in our DFT code, with a search for lower electronic states, 2 runs (150 to 165 atoms): 123 to 276 s each on 16 vCPUs (AMD EPYC).", "rev-vdW-DF2 single point on a slab in our DFT code, with a search for lower electronic states (150 atoms): 111 s on 16 vCPUs (AMD EPYC).", "searches for saddles and their ends with a learned potential, and not DFT (165 atoms): 32 s on one shared H100.", "rev-vdW-DF2 force constants of an adsorbate by finite differences in our DFT code, 3 runs (165 atoms): 1,744 to 3,086 s each on 16 vCPUs (AMD EPYC, Intel Xeon)."]}